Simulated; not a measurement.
{"formula": "PdSnTe", "space_group": "Pca2_1", "property": "orbital make-up of the electronic states", "method": {"name": "r²SCAN, with Löwdin's projections of the states", "program": "our DFT code", "known_error": "In our tests on 61 crystals, our DFT code and VASP agreed within 0.05 eV on a centre and 1 point on a share nine times in ten, but another choice of orbitals often changes a share by 10 to 60% of itself, and typically moves a centre by 0.1 eV, or by 0.3 for an early metal's d and 0.7 for a metal's p."}, "notes": ["Our DFT code projects the states on free atoms' orbitals, made orthogonal by Löwdin's method, and our own script averages over energy, so counts and shares are approximate.", "A shell's centre is the mean energy of the middle 80% of its filled states, over all its element's atoms, and its marks are the means around their 10% and 90% points. Its count includes its share of the bonds, so a formally empty shell has one too.", "Energies are from the Fermi level, and states are counted down to −12 eV, or −17 for Sn 5s, Sn 5p, Te 5s and Te 5p. A shell may have gaps between its marks, so its centre is a mean and needn't be a level. Weight in a distant band can pull a mark far out, and the centre too.", "Densities of states are of both spins, and are converged to about 5%, except beside narrow peaks and in dips. Those at the Fermi level are averaged over about 0.1 eV, so beside a steep edge they take in its tail.", "The rest of the states lies in shells that aren't named, such as most elements' outer s, or in no orbital, as between the atoms. Most metals' empty p shells aren't projected on, so their neighbours' counts and shares take in part of that weight.", "These states are calculated without spin–orbit coupling, which would split Sn 5p and Te 5p."], "values": {"filled_shells": {"Pd 4d": {"electrons_per_atom": 9.2, "centre_eV": -3.39, "lower_mark_eV": -4.9, "upper_mark_eV": -2.1}, "Sn 5s": {"electrons_per_atom": 1.6, "centre_eV": -6.91, "lower_mark_eV": -8.9, "upper_mark_eV": -2.5}, "Sn 5p": {"electrons_per_atom": 2.3, "centre_eV": -2.88, "lower_mark_eV": null, "upper_mark_eV": -0.6}, "Te 5s": {"electrons_per_atom": 1.8, "centre_eV": -11.38, "lower_mark_eV": -12.4, "upper_mark_eV": -6.0}, "Te 5p": {"electrons_per_atom": 4.2, "centre_eV": -2.98, "lower_mark_eV": -5.7, "upper_mark_eV": -0.6}}, "states_at_the_fermi_level_per_eV_per_atom": 0.17, "mean_states_per_eV_per_atom_in_ranges_from_the_fermi_level": {"−1.5 to 0 eV": 0.57, "−0.3 to 0 eV": 0.37, "0 to 0.3 eV": 0.085, "0 to 1.5 eV": 0.29}, "shares_at_the_fermi_level_percent": {"Te 5p": 50, "Sn 5p": 23, "Pd 4d": 15, "Sn 5s": 5, "Te 5s": 1, "the rest": 5}, "states_at_the_fermi_level_per_eV_per_atom_of_its_element": {"Pd 4d": 0.077, "Sn 5s": 0.025, "Sn 5p": 0.12, "Te 5s": 0.008, "Te 5p": 0.26}}, "structure": {"cell": {"a": 6.568, "b": 6.582, "c": 6.558}, "sites": [["Pd", "4a", 0.0048, 0.2461, 0], ["Sn", "4a", 0.1276, 0.1202, 0.3708], ["Te", "4a", 0.1281, 0.6293, 0.1264]], "relaxed_in": "r²SCAN", "starting_structure": "a calculated one from the Alexandria database"}, "ground_state": {"method": "r²SCAN", "program": "our DFT code", "energy_above_hull_meV_per_atom": 20, "magnetic_order": "none"}, "notes_on_the_results": {"notes": ["Part of Sn 5p lies far down, among the s bands, which pull its lower mark down to −7.4 eV, so that isn't given as a value.", "Within 1.5 eV of the Fermi level the density of states, per eV and atom and averaged over about 0.1 eV, is highest (0.73) at −1.40 eV. Within 1.5 eV of the Fermi level it is lowest (0.080) at +0.15 eV.", "The remaining notes are on the crystal's structure and ground state.", "The crystal lies 20 meV per atom above another structure of this formula, one from the Materials Project in space group Pbca."]}, "run_times": {"this_property": ["Our DFT code, r²SCAN single point with density of states (12 atoms, 6×6×6 k-mesh, 10×10×10 k-mesh for the density of states): 89 s on 16 vCPUs (AMD EPYC)."]}}